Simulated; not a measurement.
{"series": "Exchange of Cl in RhCl(CO)2 with a co-reactant, in the gas", "what_changes": "the co-reactant", "about": "These values are gathered from the members' own records, and the series may have further members that aren't given here. A pair of members is compared in the methods that have both. The methods disagree on it if two put it in opposite orders, each by more than any stated margin, and it's otherwise too close to tell if one is within that margin. Signs are counted likewise. A percentage is null where the mean size is within the margin. Agreement between methods doesn't show that they're right.", "quantities": [{"quantity": "the reaction's enthalpy at 298 K, in kJ/mol", "methods_and_checks": ["Single points, in Gaussian bases, on PBE0-D3(BJ) structures, with shared vibrational and spin–orbit terms. CCSD(T) is in a triple-zeta basis, with MP2's correction to quadruple zeta. A member may never have been made. The check that follows covers only the members that are marked as within it. On 30 measured exchange enthalpies (nearly all the mean, per ligand, of replacing all of a centre's halides, methyls or hydrides with HF or water), ωB97M-V is off by a mean of 5 kJ/mol (11%), and passes the marks that were set beforehand."], "members": [{"member": "H2, which leaves H on the centre and gives H–Cl", "ωB97M-V": 71.4, "PBE0-D3(BJ)": 77.0, "r²SCAN-D4": 90.3, "ωB97M(2)": 81.0, "CCSD(T)": 75.5}, {"member": "SiH4, which leaves H on the centre and gives SiH3–Cl", "ωB97M-V": -2.4, "PBE0-D3(BJ)": 5.2, "r²SCAN-D4": 12.9, "ωB97M(2)": 9.0, "CCSD(T)": 2.8}, {"member": "NH3, which leaves NH2 on the centre and gives H–Cl", "ωB97M-V": 89.6, "PBE0-D3(BJ)": 84.7, "r²SCAN-D4": 79.0, "ωB97M(2)": 80.3, "CCSD(T)": 76.4}], "agreement": {"margin": 4.0, "all methods": {"on_each_member's_sign": {"agree": 2, "disagree": 0, "too_close_to_tell": 1}, "on_each_pair's_order": {"agree": 2, "disagree": 1}}, "PBE0-D3(BJ) against ωB97M-V": {"on_each_member's_sign": {"agree": 2, "disagree": 0, "too_close_to_tell": 1}, "on_each_pair's_order": {"agree": 3, "disagree": 0}, "mean_difference": 2.77, "mean_absolute_difference_as_percent_of_the_mean_size": 11.1, "mean_absolute_difference_in_changes_between_members_as_percent_of_their_mean_size": 13.6}, "r²SCAN-D4 against ωB97M-V": {"on_each_member's_sign": {"agree": 2, "disagree": 0, "too_close_to_tell": 1}, "on_each_pair's_order": {"agree": 2, "disagree": 1}, "mean_difference": 7.87, "mean_absolute_difference_as_percent_of_the_mean_size": 27.4, "mean_absolute_difference_in_changes_between_members_as_percent_of_their_mean_size": 32.1}, "ωB97M(2) against ωB97M-V": {"on_each_member's_sign": {"agree": 2, "disagree": 0, "too_close_to_tell": 1}, "on_each_pair's_order": {"agree": 2, "disagree": 0, "too_close_to_tell": 1}, "mean_difference": 3.9, "mean_absolute_difference_as_percent_of_the_mean_size": 18.5, "mean_absolute_difference_in_changes_between_members_as_percent_of_their_mean_size": 22.5}, "CCSD(T) against ωB97M-V": {"on_each_member's_sign": {"agree": 2, "disagree": 0, "too_close_to_tell": 1}, "on_each_pair's_order": {"agree": 2, "disagree": 0, "too_close_to_tell": 1}, "mean_difference": -1.3, "mean_absolute_difference_as_percent_of_the_mean_size": 13.8, "mean_absolute_difference_in_changes_between_members_as_percent_of_their_mean_size": 20.0}}}]}